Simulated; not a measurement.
{"formula": "AsPS3", "space_group": "Ima2", "property": "effective masses", "method": {"name": "r²SCAN+rVV10 without spin–orbit coupling or phonons, as the bare bands' conductivity masses, averaged over each edge's carriers at 300 K", "program": "The DFT code and BoltzTraP2 26.3.1", "known_error": "In our tests against HSE06 with spin–orbit coupling, r²SCAN's mean masses were 8% off for the electrons of 12 semiconductors and 13% off for the holes of nine, which were mostly too light."}, "notes": ["A carrier's mass is the harmonic mean over directions.", "The distance to the next band is the least at one k-point, among the states within 0.1 eV of the edge.", "Coordinates of k are in the reciprocal axes of the conventional cell.", "The remaining notes are on the crystal's structure and ground state.", "The gap in r²SCAN+rVV10 is typically 20 to 30% too narrow, by our tests."], "values": {"electron_mass_mₑ": 1.1, "electron_masses_by_direction_mₑ": {"along a": 0.64, "along c": 1.0, "along b": 3.6}, "electron_density_of_states_mass_mₑ": 2.0, "effective_density_of_conduction_states_at_300_K_per_cm3": 6.9e+19, "conduction_bottom_at": "near k = (0.36, 0, 0)", "distance_to_the_next_conduction_band_eV": 0.38, "hole_mass_mₑ": 1.1, "hole_masses_by_direction_mₑ": {"along b": 0.78, "along a": 1.0, "along c": 1.8}, "hole_density_of_states_mass_mₑ": 1.0, "effective_density_of_valence_states_at_300_K_per_cm3": 2.7e+19, "valence_top_at": "zone-boundary point k = (0, 0, 1)", "distance_to_the_next_valence_band_eV": 0.2}, "structure": {"cell": {"a": 6.319, "b": 7.033, "c": 12.229}, "sites": [["As", "4b", 0.25, 0.1797, 0], ["P", "4b", 0.25, 0.6672, 0.4755], ["S", "4b", 0.25, 0.7817, 0.6202], ["S", "8c", -0.0005, 0.7413, 0.3709]], "relaxed_in": "r²SCAN+rVV10", "starting_structure": "a calculated one from the Alexandria database"}, "ground_state": {"method": "r²SCAN+rVV10", "program": "dft", "energy_above_hull_meV_per_atom": 103, "magnetic_order": "none"}, "run_times": {"this_property": ["r²SCAN+rVV10 single point with band energies (10 atoms, 32 k-points, bands at 48 k-points): 14 s on 4 vCPUs (AMD EPYC).", "r²SCAN+rVV10 single point with band energies, 5 runs (10 atoms, 32 k-points): from 13 s (bands at 274 k-points) to 23 s (bands at 320 k-points) on 16 vCPUs (AMD EPYC), summing to 86 s.", "BoltzTraP2, band interpolation and Boltzmann transport (10 atoms, 5 bands, 788 irreducible k-points): 21 s on 4 vCPUs (AMD EPYC).", "Together these used 25 vCPU-minutes."]}}